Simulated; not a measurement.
{"formula": "Mn4AlSiC2", "space_group": "P-6m2", "property": "orbital make-up of the electronic states", "method": {"name": "r²SCAN, with Löwdin's projections of the states", "program": "our DFT code", "known_error": "In our tests on 61 crystals, our DFT code and VASP agreed within 0.05 eV on a centre and 1 point on a share nine times in ten, but another choice of orbitals often changes a share by 10 to 60% of itself, and typically moves a centre by 0.1 eV, or by 0.3 for an early metal's d and 0.7 for a metal's p."}, "notes": ["Our DFT code projects the states on free atoms' orbitals, made orthogonal by Löwdin's method, and our own script averages over energy, so counts and shares are approximate.", "A shell's centre is the mean energy of the middle 80% of its filled states, over all its element's atoms, and its marks are the means around their 10% and 90% points. Its count includes its share of the bonds, so a formally empty shell has one too.", "Energies are from the Fermi level, and states are counted down to −12 eV, or −17 for Al 3p, Si 3p and C 2p. A shell may have gaps between its marks, so its centre is a mean and needn't be a level. Weight in a distant band can pull a mark far out, and the centre too.", "Densities of states are of both spins, and are converged to about 5%, except beside narrow peaks and in dips. Those at the Fermi level are averaged over about 0.1 eV, so beside a steep edge they take in its tail.", "The rest of the states lies in shells that aren't named, such as most elements' outer s, or in no orbital, as between the atoms. Most metals' empty p shells aren't projected on, so their neighbours' counts and shares take in part of that weight.", "The remaining notes are on the crystal's structure and ground state.", "r²SCAN can give a metal moments that are too large, or that the real one lacks, and can choose the wrong order."], "values": {"filled_shells": {"Mn 3d": {"electrons_per_atom": 5.7, "centre_eV": -2.95, "lower_mark_eV": -5.8, "upper_mark_eV": -1.0}, "Al 3p": {"electrons_per_atom": 2.4, "centre_eV": -3.92, "lower_mark_eV": -8.0, "upper_mark_eV": -1.1}, "Si 3p": {"electrons_per_atom": 2.9, "centre_eV": -4.8, "lower_mark_eV": null, "upper_mark_eV": -1.6}, "C 2p": {"electrons_per_atom": 3.3, "centre_eV": -5.45, "lower_mark_eV": -7.3, "upper_mark_eV": -3.2}}, "states_at_the_fermi_level_per_eV_per_atom": 0.4, "mean_states_per_eV_per_atom_in_ranges_from_the_fermi_level": {"−1.5 to 0 eV": 0.48, "−0.3 to 0 eV": 0.27, "0 to 0.3 eV": 0.54, "0 to 1.5 eV": 0.48}, "shares_at_the_fermi_level_percent": {"Mn 3d": 80, "Si 3p": 6, "C 2p": 5, "Al 3p": 4, "the rest": 6}, "states_at_the_fermi_level_per_eV_per_atom_of_its_element": {"Mn 3d": 0.63, "Al 3p": 0.13, "Si 3p": 0.18, "C 2p": 0.078}}, "structure": {"cell": {"a": 2.841, "c": 12.417}, "sites": [["Mn", "2g", 0, 0, 0.3466], ["Mn", "2h", "1/3", "2/3", 0.1695], ["Al", "1a", 0, 0, 0], ["Si", "1d", "1/3", "2/3", 0.5], ["C", "2i", "2/3", "1/3", 0.2553]], "relaxed_in": "r²SCAN", "starting_structure": "a calculated one from the Open Quantum Materials Database"}, "ground_state": {"method": "r²SCAN", "program": "our DFT code", "energy_above_hull_meV_per_atom": 78, "magnetic_order": "antiferromagnetic"}, "notes_on_the_results": {"notes": ["Part of Si 3p lies far down, among the s bands, which pull its lower mark down to −9.6 eV, so that isn't given as a value.", "Within 1.5 eV of the Fermi level the density of states, per eV and atom and averaged over about 0.1 eV, is highest (1.03) at the lower end of that range. Within 1.5 eV of the Fermi level it is lowest (0.19) at +0.80 eV."]}, "run_times": {"this_property": ["Our DFT code, r²SCAN single point with density of states (8 atoms, 588 k-points, 4,374-point k-mesh for the density of states, spin-polarised): 38 s on 16 vCPUs (AMD EPYC)."]}}